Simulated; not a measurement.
{"formula": "EuNpO3", "space_group": "Pnma", "property": "band gap", "method": {"name": "HSE06, without phonons or spin–orbit coupling", "program": "our DFT code", "known_error": "In our tests on three rock-salt chalcogenides of divalent europium, HSE06's gap was 1 to 1.5 eV narrower than the measured one, and we have no test on its other compounds."}, "notes": ["With divalent europium this gap depends on the code: VASP's is usually about 0.3 eV narrower than our DFT code's.", "HSE06 with spin–orbit coupling isn't set up here for magnets.", "Spin–orbit coupling, which is left out, splits a partly filled f shell, and may change this gap markedly.", "Coordinates of k are in the reciprocal axes of the conventional cell.", "The remaining notes are on the crystal's structure and ground state.", "r²SCAN can make the volume of a compound of divalent Eu 5% too small.", "A partly filled 5f shell has several states in r²SCAN, and a calculation can end in one that is up to 0.1 eV per atom above the lowest, with another gap and another ranking of the magnetic orders.", "The ground state's moments on neptunium are the spins alone, without the orbital moments that spin–orbit coupling brings. The real moments on neptunium, and their order, may be quite different, or they may vanish.", "The ground state's two gaps alone don't show whether spin–orbit coupling has inverted the bands.", "r²SCAN can choose the wrong magnetic order, or give one to a crystal that really has none."], "structure": {"cell": {"a": 6.137, "b": 8.555, "c": 5.939}, "sites": [["Eu", "4c", 0.0517, 0.25, 0.4826], ["Np", "4a", 0, 0, 0], ["O", "4c", 0.4467, 0.25, 0.6231], ["O", "8d", 0.1993, 0.5667, 0.6974]], "relaxed_in": "r²SCAN", "starting_structure": "a calculated one from the Materials Project"}, "values": {"band_gap_eV": 1.61, "gap_type": "direct", "valence_top_at": "Γ", "conduction_bottom_at": "Γ", "least_direct_gap_eV": 1.61, "band_gap_with_spin_orbit_eV": null}, "ground_state": {"method": "r²SCAN", "program": "our DFT code", "energy_above_hull_meV_per_atom": 11, "band_gap_eV": 0.22, "band_gap_with_spin_orbit_eV": 0.08, "magnetic_order": "ferromagnetic"}, "notes_on_the_results": {"notes": ["Both edges belong to the majority spin.", "The valence bands are as high at a point near k = (0.24, 0, 0), to within 0.01 eV.", "The remaining notes are on the crystal's structure and ground state.", "One compound that might be among its lowest competing phases, Eu₅Np₃O₁₂ (structure by analogy, space group P-62m, with 20 atoms in its primitive cell), went uncalculated, so the energy above the hull may be too low.", "r²SCAN puts europium's filled 4f states too high, so the real gap may be much wider than r²SCAN's. r²SCAN puts the filled 5f levels of neptunium too high and the empty ones too low, so the real gap may be much wider than r²SCAN's, as it was by 1.5 to 2 eV in our tests of three dioxides."]}, "run_times": {"this_property": ["Our DFT code, HSE06 single point with band energies, 2 runs (20 atoms, 24 k-points, bands at 6 k-points, spin-polarised): 7.7 to 23 min each on 16 vCPUs.", "Our DFT code, PBEsol+U single point, 2 runs (20 atoms, 8 k-points, spin-polarised): 59 s to 4.7 min each on 4 vCPUs (Intel Xeon).", "Our DFT code, PBEsol+U search for the lowest filling of the orbitals (20 atoms, 8 k-points, spin-polarised, light settings): 10 min on 4 vCPUs (Intel Xeon).", "Together these used 9.1 vCPU-hours."]}}